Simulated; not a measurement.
{"formula": "K3Ca2PuO6", "space_group": "C2/m", "property": "orbital make-up of the electronic states", "method": {"name": "r²SCAN+U (U = 1 eV on Pu), with Löwdin's projections of the states", "program": "dft", "known_error": "We haven't tested it with a U on an f shell, and without a U another choice of orbitals often changes a share by 10 to 60% of itself, and typically moves a centre by 0.1 eV, or by 0.3 for an early metal's d and 0.7 for a metal's p."}, "notes": ["The DFT code projects the states on free atoms' orbitals, made orthogonal by Löwdin's method, and our own script averages over energy, so counts and shares are approximate.", "A shell's centre is the mean energy of the middle 80% of its filled states, over all its element's atoms, and its marks are the means around their 10% and 90% points. Its count includes its share of the bonds, so a formally empty shell has one too.", "What a shell has below the lowest energy that is counted, as in the 2s bands of N, O and F, is left out, so its count can be short.", "Energies are from the valence-band top, and states are counted down to −12 eV, or −17 for K 3p. A shell may have gaps between its marks, so its centre is a mean and needn't be a level. Weight in a distant band can pull a mark far out, and the centre too.", "The U lowers the filled states of the shell that it acts on and raises the empty ones, so these figures depend on its size.", "In reality the 5f states of Pu are much changed by spin–orbit coupling and by correlation, which are left out, so their figures are only a rough guide.", "The shares of the highest filled and the lowest empty state are means over any states that are degenerate with them. Those within 0.3 eV can differ, since a flatter band nearby can outweigh that state.", "The rest of the states lies in shells that aren't named, such as most elements' outer s, or in no orbital, as between the atoms. Most metals' empty p shells aren't projected on, so their neighbours' counts and shares take in part of that weight.", "The empty d shell of Ca is projected on for the shares, and not for the counts.", "The d shells of Ca and Pu are wide enough to take in part of the neighbours' states, so their weight in the filled states can be too high.", "The remaining notes are on the crystal's structure and ground state.", "r²SCAN+U can choose the wrong magnetic order, or give one to a crystal that really has none."], "caution": "The crystal's structure or ground state is in some doubt; see the notes after the results.", "values": {"filled_shells": {"K 3p": {"electrons_per_atom": 6.0, "centre_eV": -12.83, "lower_mark_eV": -13.2, "upper_mark_eV": -12.6}, "Pu 6d": {"electrons_per_atom": 1.6, "centre_eV": -2.72, "lower_mark_eV": -3.1, "upper_mark_eV": -2.2}, "Pu 5f": {"electrons_per_atom": 4.6, "centre_eV": -1.45, "lower_mark_eV": -2.5, "upper_mark_eV": -0.1}, "O 2p": {"electrons_per_atom": 5.1, "centre_eV": -1.79, "lower_mark_eV": -2.8, "upper_mark_eV": -0.8}}, "shares_within_0.3_eV_of_the_valence_band_top_percent": {"O 2p": 48, "Pu 5f": 47, "Ca 3d": 2, "the rest": 4}, "shares_within_0.3_eV_of_the_conduction_band_bottom_percent": {"Pu 5f": 96, "O 2p": 2, "Ca 3d": 1, "the rest": 1}, "shares_of_the_highest_filled_state_percent": {"O 2p": 51, "Pu 5f": 45, "Ca 3d": 2, "the rest": 3}, "shares_of_the_lowest_empty_state_percent": {"Pu 5f": 97, "Ca 3d": 1, "O 2p": 1, "the rest": 1}, "other_spins_edge_below_the_valence_band_top_eV": 0.78, "other_spins_edge_above_the_conduction_band_bottom_eV": 0.41, "top_and_bottom_have_opposite_spins": false}, "structure": {"cell": {"a": 6, "b": 10.387, "c": 6.475, "beta": 108.01}, "sites": [["K", "2a", 0, 0, 0], ["K", "4g", 0, 0.3276, 0], ["Ca", "4h", 0, 0.1665, 0.5], ["Pu", "2d", 0, 0.5, 0.5], ["O", "4i", 0.2589, 0, 0.6897], ["O", "8j", 0.2159, 0.3473, 0.6891]], "relaxed_in": "r²SCAN+U (U = 1 eV on Pu)", "starting_structure": "a calculated one from the Alexandria database"}, "ground_state": {"method": "r²SCAN+U", "program": "dft", "energy_above_hull_meV_per_atom": 0, "magnetic_order": "ferromagnetic", "kind_of_order_is_decided_in_this_method": false}, "notes_on_the_results": {"notes": ["The highest energy at which K 3p holds most of the states is −12.59 eV, and the next band begins 9.25 eV above that.", "The remaining notes are on the crystal's structure and ground state.", "The ground state's moments on plutonium are the spins alone, without the orbital moments that spin–orbit coupling brings. The real moments on plutonium, and their order, may be quite different, or they may vanish.", "The magnetic order is undecided, since the lowest states are too close to rank with confidence.", "The gap depends on the order: in r²SCAN+U and on the same k-points, another state, with opposed spins and no net moment, has a gap that is 0.06 eV wider.", "The electrons with a U may settle in several states, and this is the lowest that a search found in this cell."]}, "run_times": {"this_property": ["r²SCAN+U single point with density of states, 2 runs (12 atoms, 100 k-points, 1,089-point k-mesh for the density of states, spin-polarised): 82 to 90 s each on 16 vCPUs (Intel Xeon).", "Of these, the runs added for the analysis of the shells (methods run: r²SCAN+U) used 22 vCPU-minutes.", "Of these, the runs added for the analysis of the band edges (methods run: r²SCAN+U) used 24 vCPU-minutes.", "A calculation may also rest on runs that weren't added for it."]}}